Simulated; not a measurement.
{"property": "hyperfine couplings of a paramagnetic defect, as ESR and ENDOR would see them", "host": "4H-SiC", "formula": "SiC", "defect": "an interstitial N next to an interstitial N", "symbol": "N_i–N_i", "charge": -1, "spin_S": "1/2", "method": "Every coupling is calculated by DFT, and not measured, in the plane-wave PAW program VASP 6.6.1 (a patched build), with the tensors as in Szász, Hornos, Marsman and Gali (Phys. Rev. B 88, 075202). Each is under its method's name: the screened hybrid HSE06; DD-PBE0, an unscreened hybrid with a share of 1/ε∞ = 0.151 of exact exchange (with ε∞ from r²SCAN in our DFT code); the meta-GGA r²SCAN; or the GGA PBEsol. With less exact exchange a trapped carrier tends to spread further. The cell has 160 sites, on r²SCAN's lattice from our DFT code, with the Γ point alone, a cutoff of 400 eV and the PAW files C, N and Si_GW. The starting structure and the spin came from an earlier search over sites, shapes and spins, in r²SCAN and HSE06 in our DFT code. HSE06 relaxed it at that spin, aiming at forces under 0.05 eV/Å. Each method was then made self-consistent at that one structure and spin, from HSE06's orbitals. To show the one k-point's error, which is probably smaller in the hybrids, PBEsol was also run on a 2×2×2 Monkhorst–Pack mesh. The contact term includes VASP's perturbative term for the core's polarisation at C and N, which VASP finds with a GGA's potential in every method. It leaves out the frozen core's polarisation at Si. The calculation is scalar-relativistic, with no spin–orbit coupling, and so has no g shift and no orbital term. It has no vibrations either. Nuclear spins, moments and abundances are from EasySpin's table, after Stone (IAEA INDC(NDS)-0658 and 0650).", "lab_check": "For nuclei other than transition-metal guests' own, the method passed its check against 73 measured couplings of 45 centres: HSE06's median error in a coupling's size was 7%, with 65 within 30%. DD-PBE0's was 7%, r²SCAN's 10% and PBEsol's 19%. HSE06's median error in 16 measured quadrupole couplings' sizes was 8%, and 58 of 71 centres had the point group of their source's model. Signs weren't checked, and many of the measured values were read from abstracts or from others' tables. Another 8 measured centres have no finished calculation.", "known_error": "In tests in HSE06 on a few centres, the largest coupling of the atom with the most spin changed by up to 7% in a cell twice as large (5 centres, in SiC, AlN, Si₃N₄ and HfO₂), by up to 3% with a higher cutoff and finer grids (9 centres), and by under 1% when relaxed further (10). In the first two of those tests, weaker couplings changed by up to 11% and 6%. All of those were at the Γ point. For five more centres in smaller cells of InGaZnO₄, In₂O₃ and ZnO, three of them at a mean-value point, the higher cutoff and finer grids changed none by over 4%. In narrower gaps the spin reaches further, and the errors are larger: for Se⁺ in Si, in PBEsol, 512 sites on a mesh changed the nearest Si's coupling by about 20%, and a weaker one by over a factor of two. Each PAW file was tested on a few small radicals or free ions, against all-electron X2C in PySCF in the same functional, with the coupling's operator by our own code. Each isotope below has VASP's error in a for the worst test with s-like spin, and for the worst with pure p or d spin, whose a comes from polarisation alone, where there was such a test. Those errors are percentages of the all-electron HSE06 value, and a positive one lies on the side away from zero. With p or d spin, much of r²SCAN's and PBEsol's difference from HSE06 in a is this error in the core's treatment, so b and the atoms' spins compare the functionals more fairly. The field gradients weren't tested in that way. Quadrupole couplings of B, Zn, Ga, Ge and In may be somewhat off. Searching 61 defects again, with three times the random moves, found a lower state at 7 of their 183 stable charges (4%).", "definitions": "Couplings are for H = S·A·I, with the state's whole spin S, and include the sign of the isotope's magnetic moment. The isotropic part a is the contact term. The axial part b is half of the dipolar principal value of largest size, so an axial tensor has a + 2b along its axis and a − b across it. At g = 2, 28.0 MHz splits a line by 1 mT. Vzz is the electric field gradient's principal value of largest size, and η is |Vxx − Vyy|/|Vzz|. In the methods other than HSE06, b and Vzz are from the principal values whose axes lie nearest to HSE06's. An atom's spin is the net spin, in electrons, of all the space that is nearer to it than to any other atom, so a vacancy's is shared among its neighbours. The parts by angular momentum are those within its PAW sphere, which misses much of a diffuse orbital and can take in some of a neighbour's. Places are in Å from the defect's middle. They and the axes are in the Cartesian frame of the primitive cell below. A small v is a vacancy.", "notes": ["In the search this charge was never the lowest, at any Fermi level in the gap, so it would be seen only out of equilibrium, as after light or irradiation."], "structure_in_HSE06": {"in_words": "One N lies 0.72 Å from a 4-fold site of C, with 1 C at 1.40 Å and 2 Si at 1.68 to 1.76 Å. One N lies between the sites, with 1 C at 1.38 Å and 3 Si at 1.80 to 2.01 Å. Those two atoms are 2.17 Å apart. Of the host's other atoms, these have drawn apart: Si–C from 1.88 to 2.74 Å.", "atoms_as_element_x_y_z_spin": ["N -0.03 -1.02 0.36 0.07", "N 0.03 1.02 -0.36 0.38", "C 0.04 0.30 0.82 0.07", "Si 0.00 -2.40 1.32 0.00", "Si -0.02 -0.49 -1.32 0.00", "Si 1.45 2.17 -1.09 0.01", "Si -1.45 2.17 -1.11 0.01", "C 1.63 0.41 -1.90 0.12", "C -1.62 0.41 -1.92 0.06", "C -1.62 2.40 0.80 0.02", "C 1.65 2.42 0.82 0.01", "Si 1.69 0.70 1.50 0.04", "Si -1.65 0.69 1.49 0.06", "C 0.00 -2.29 -1.90 0.00", "C 0.01 3.17 -1.81 0.00"]}, "spin_on_all_atoms_by_element": {"HSE06": {"C": 0.38, "N": 0.45, "Si": 0.17}, "DD-PBE0": {"C": 0.39, "N": 0.43, "Si": 0.19}, "r²SCAN": {"C": 0.39, "N": 0.43, "Si": 0.18}, "PBEsol": {"C": 0.4, "N": 0.38, "Si": 0.22}, "PBEsol on the mesh": {"C": 0.4, "N": 0.38, "Si": 0.22}}, "isotopes": {"¹⁴N": {"I": "1", "γ/2π_MHz/T": 3.078, "Q_barn": 0.02044, "natural_abundance_percent": 99.632, "tests_on_radicals": {"with s-like spin": {"all_electron_a_in_HSE06_MHz": 127, "VASP's_error_percent": {"HSE06": 2, "r²SCAN": 13, "PBEsol": 5}}, "with pure p spin": {"all_electron_a_in_HSE06_MHz": 26.2, "VASP's_error_percent": {"HSE06": 6, "r²SCAN": 67, "PBEsol": 22}}, "VASP's_error_in_b_in_HSE06_percent": 3}}, "²⁹Si": {"I": "1/2", "γ/2π_MHz/T": -8.465, "natural_abundance_percent": 4.6832, "tests_on_radicals": {"with s-like spin": {"all_electron_a_in_HSE06_MHz": -416, "VASP's_error_percent": {"HSE06": 1, "r²SCAN": -5, "PBEsol": 2}}, "with pure p spin": {"all_electron_a_in_HSE06_MHz": -145, "VASP's_error_percent": {"HSE06": 3, "r²SCAN": -15, "PBEsol": 8}}, "VASP's_error_in_b_in_HSE06_percent": -1}}, "¹³C": {"I": "1/2", "γ/2π_MHz/T": 10.708, "natural_abundance_percent": 1.07, "tests_on_radicals": {"with s-like spin": {"all_electron_a_in_HSE06_MHz": 288, "VASP's_error_percent": {"HSE06": 1, "r²SCAN": 9, "PBEsol": 5}}, "with pure p spin": {"all_electron_a_in_HSE06_MHz": 83.2, "VASP's_error_percent": {"HSE06": 5, "r²SCAN": 40, "PBEsol": 19}}, "VASP's_error_in_b_in_HSE06_percent": 3}}}, "about_the_shells": "No symmetry was imposed on the runs. The approximate point group has those of the crystal's operations that keep the nearby atoms within 0.07 Å (0.2 Å in a flexible network, if its bonds match), and the main spins and their couplings within 15%, in HSE06 or on a mesh if one was run. Spins and tensors are averaged over it, since the supercell and its k-point often have less symmetry than the defect. Where they split like nuclei by more than that, the group found is too low. A shell is the nuclei of one element that lie about as far from the defect's middle and whose principal values match within about 5% of the largest, by symmetry or by chance. Its values are their mean, and its place, neighbours and axis are those of one of them. Only the defect's own atoms, those with the most spin and the most strongly coupled are given, and none that lies nearly as close to the defect's image in the next cell. The values are for one frozen structure, whose spin can be gathered on fewer atoms than ESR finds. A real centre that hops or tunnels between like distortions shows their average, and one on another of the host's sites may differ.", "approximate_point_group": "C1", "shells": [{"nucleus": "¹⁴N", "count": 1, "role": "the defect's own and the one with the most spin in HSE06", "place_Å": "0.03 1.02 -0.36", "neighbours": "1 C at 1.38 Å and 3 Si at 1.80 to 2.01 Å", "spin_on_each_atom": {"HSE06": 0.38, "DD-PBE0": 0.352, "r²SCAN": 0.353, "PBEsol": 0.3, "PBEsol on the mesh": 0.291}, "spin_in_its_sphere_in_HSE06": {"s": 0.01, "p": 0.287}, "isotropic_a_MHz": {"HSE06": 13.9, "DD-PBE0": 11.2, "r²SCAN": 23.3, "PBEsol": 8.13, "PBEsol on the mesh": 7.75}, "core's_part_of_a_in_HSE06_MHz": -22.5, "axial_b_MHz": {"HSE06": 22.3, "DD-PBE0": 20.7, "r²SCAN": 21.0, "PBEsol": 17.3, "PBEsol on the mesh": 16.8}, "principal_values_in_HSE06_MHz": [58.5, -8.81, -8.09], "axis_of_b_in_HSE06": "0.99 -0.13 -0.11", "quadrupole_coupling_eQVzz/h_MHz": {"HSE06": -3.8, "DD-PBE0": -3.64, "r²SCAN": -3.71, "PBEsol": -3.28, "PBEsol on the mesh": -3.21}, "η_in_HSE06": 0.27}, {"nucleus": "¹⁴N", "count": 1, "role": "the defect's own", "place_Å": "-0.03 -1.02 0.36", "from_the_nearest_atom_with_the_most_spin_Å": 2.17, "neighbours": "1 C at 1.40 Å and 2 Si at 1.68 to 1.76 Å", "spin_on_each_atom": {"HSE06": 0.067, "DD-PBE0": 0.074, "r²SCAN": 0.075, "PBEsol": 0.083, "PBEsol on the mesh": 0.092}, "spin_in_its_sphere_in_HSE06": {"s": 0.002, "p": 0.046}, "isotropic_a_MHz": {"HSE06": 2.32, "DD-PBE0": 1.92, "r²SCAN": 3.7, "PBEsol": 1.3, "PBEsol on the mesh": 1.25}, "core's_part_of_a_in_HSE06_MHz": -3.7, "axial_b_MHz": {"HSE06": 3.64, "DD-PBE0": 3.96, "r²SCAN": 4.04, "PBEsol": 4.24, "PBEsol on the mesh": 4.68}, "principal_values_in_HSE06_MHz": [9.59, -1.58, -1.06], "axis_of_b_in_HSE06": "0.99 -0.14 -0.02", "quadrupole_coupling_eQVzz/h_MHz": {"HSE06": 2.35, "DD-PBE0": 2.28, "r²SCAN": 2.34, "PBEsol": 2.1, "PBEsol on the mesh": 2.09}, "η_in_HSE06": 0.82}, {"nucleus": "²⁹Si", "count": 1, "place_Å": "-1.65 0.69 1.49", "from_the_nearest_atom_with_the_most_spin_Å": 2.52, "neighbours": "4 C at 1.85 to 1.90 Å", "spin_on_each_atom": {"HSE06": 0.056, "DD-PBE0": 0.057, "r²SCAN": 0.058, "PBEsol": 0.056, "PBEsol on the mesh": 0.057}, "spin_in_its_sphere_in_HSE06": {"s": 0.014, "p": 0.034, "d": 0.003}, "isotropic_a_MHz": {"HSE06": -127, "DD-PBE0": -127, "r²SCAN": -135, "PBEsol": -127, "PBEsol on the mesh": -125}, "axial_b_MHz": {"HSE06": -11.8, "DD-PBE0": -11.8, "r²SCAN": -11.7, "PBEsol": -11.2, "PBEsol on the mesh": -11.4}, "principal_values_in_HSE06_MHz": [-150, -115, -115], "axis_of_b_in_HSE06": "0.88 -0.28 -0.38"}, {"nucleus": "²⁹Si", "count": 1, "place_Å": "1.69 0.70 1.50", "from_the_nearest_atom_with_the_most_spin_Å": 2.52, "neighbours": "4 C at 1.84 to 1.89 Å", "spin_on_each_atom": {"HSE06": 0.041, "DD-PBE0": 0.042, "r²SCAN": 0.043, "PBEsol": 0.042, "PBEsol on the mesh": 0.045}, "spin_in_its_sphere_in_HSE06": {"s": 0.01, "p": 0.026, "d": 0.003}, "isotropic_a_MHz": {"HSE06": -91.5, "DD-PBE0": -92.4, "r²SCAN": -98.4, "PBEsol": -92.7, "PBEsol on the mesh": -97.7}, "axial_b_MHz": {"HSE06": -9.17, "DD-PBE0": -9.22, "r²SCAN": -9.13, "PBEsol": -8.94, "PBEsol on the mesh": -9.43}, "principal_values_in_HSE06_MHz": [-110, -82.7, -81.9], "axis_of_b_in_HSE06": "0.86 0.34 0.38"}, {"nucleus": "¹³C", "count": 1, "place_Å": "1.63 0.41 -1.90", "from_the_nearest_atom_with_the_most_spin_Å": 2.3, "neighbours": "4 Si at 1.83 to 1.96 Å", "spin_on_each_atom": {"HSE06": 0.117, "DD-PBE0": 0.116, "r²SCAN": 0.12, "PBEsol": 0.112, "PBEsol on the mesh": 0.104}, "spin_in_its_sphere_in_HSE06": {"s": 0.013, "p": 0.065}, "isotropic_a_MHz": {"HSE06": 77.7, "DD-PBE0": 74.4, "r²SCAN": 82.0, "PBEsol": 69.2, "PBEsol on the mesh": 71.6}, "core's_part_of_a_in_HSE06_MHz": -11.7, "axial_b_MHz": {"HSE06": 11.5, "DD-PBE0": 11.3, "r²SCAN": 11.8, "PBEsol": 10.6, "PBEsol on the mesh": 9.76}, "principal_values_in_HSE06_MHz": [101, 66.7, 65.7], "axis_of_b_in_HSE06": "-0.67 0.23 0.71"}, {"nucleus": "¹³C", "count": 1, "place_Å": "-1.62 0.41 -1.92", "from_the_nearest_atom_with_the_most_spin_Å": 2.36, "neighbours": "4 Si at 1.82 to 1.94 Å", "spin_on_each_atom": {"HSE06": 0.06, "DD-PBE0": 0.06, "r²SCAN": 0.063, "PBEsol": 0.061, "PBEsol on the mesh": 0.065}, "spin_in_its_sphere_in_HSE06": {"s": 0.008, "p": 0.033}, "isotropic_a_MHz": {"HSE06": 48.4, "DD-PBE0": 47.5, "r²SCAN": 51.0, "PBEsol": 46.3, "PBEsol on the mesh": 51.0}, "core's_part_of_a_in_HSE06_MHz": -5.75, "axial_b_MHz": {"HSE06": 6.19, "DD-PBE0": 6.16, "r²SCAN": 6.4, "PBEsol": 6.0, "PBEsol on the mesh": 6.32}, "principal_values_in_HSE06_MHz": [60.7, 42.4, 41.9], "axis_of_b_in_HSE06": "0.65 0.32 0.69"}, {"nucleus": "¹³C", "count": 1, "place_Å": "0.04 0.30 0.82", "from_the_nearest_atom_with_the_most_spin_Å": 1.38, "neighbours": "2 N at 1.38 to 1.40 Å and 2 Si at 1.84 to 1.86 Å", "spin_on_each_atom": {"HSE06": 0.071, "DD-PBE0": 0.073, "r²SCAN": 0.067, "PBEsol": 0.076, "PBEsol on the mesh": 0.081}, "spin_in_its_sphere_in_HSE06": {"s": -0.001, "p": 0.033}, "isotropic_a_MHz": {"HSE06": -15.3, "DD-PBE0": -14.1, "r²SCAN": -11.9, "PBEsol": -10.2, "PBEsol on the mesh": -10.0}, "core's_part_of_a_in_HSE06_MHz": -7.97, "axial_b_MHz": {"HSE06": 8.96, "DD-PBE0": 8.98, "r²SCAN": 8.81, "PBEsol": 8.63, "PBEsol on the mesh": 9.27}, "principal_values_in_HSE06_MHz": [-26.0, -22.5, 2.64], "axis_of_b_in_HSE06": "1.00 -0.01 -0.09"}, {"nucleus": "²⁹Si", "count": 1, "place_Å": "1.45 2.17 -1.09", "from_the_nearest_atom_with_the_most_spin_Å": 1.97, "neighbours": "4 C at 1.90 to 1.99 Å and 1 N at 1.97 Å", "spin_on_each_atom": {"HSE06": 0.01, "DD-PBE0": 0.011, "r²SCAN": 0.009, "PBEsol": 0.012, "PBEsol on the mesh": 0.013}, "spin_in_its_sphere_in_HSE06": {"s": -0.002, "d": 0.01}, "isotropic_a_MHz": {"HSE06": 23.0, "DD-PBE0": 18.1, "r²SCAN": 17.3, "PBEsol": 8.6, "PBEsol on the mesh": 8.64}, "axial_b_MHz": {"HSE06": -2.28, "DD-PBE0": -2.19, "r²SCAN": -2.17, "PBEsol": -1.98, "PBEsol on the mesh": -1.89}, "principal_values_in_HSE06_MHz": [25.8, 24.7, 18.4], "axis_of_b_in_HSE06": "0.89 0.10 -0.44"}], "agreement_between_methods": {"about": "Each is against HSE06. The overlap is 1 − Σ|s − s′|/Σ(|s| + |s′|) over all atoms, and is 1 where their spins are the same. The counts and the mean are over the shells above that have a principal value of 5 MHz or more in HSE06, and the mean is of the changes' sizes, in the principal value whose axis lies nearest to that of HSE06's largest.", "DD-PBE0": {"overlap_of_the_atoms'_spins": 0.97, "shells_with_the_same_sign_of_a": "8 of 8", "same_strongest_shell": true, "mean_change_in_the_largest_principal_value_percent": 6}, "r²SCAN": {"overlap_of_the_atoms'_spins": 0.97, "shells_with_the_same_sign_of_a": "8 of 8", "same_strongest_shell": true, "mean_change_in_the_largest_principal_value_percent": 12}, "PBEsol": {"overlap_of_the_atoms'_spins": 0.91, "shells_with_the_same_sign_of_a": "8 of 8", "same_strongest_shell": true, "mean_change_in_the_largest_principal_value_percent": 16}}, "host_crystal": {"space_group": "P6_3mc", "primitive_cell_Å": ["3.0779 0.0000 0.0000", "-1.5390 2.6655 0.0000", "0.0000 0.0000 10.0772"], "supercell_matrix": [[0, 4, 0], [2, -1, -1], [-5, -2, 0]], "nearest_image_Å": 12.3}, "run_times": ["a rough start in PBEsol or PBEsol+U, an HSE06 relaxation, and the couplings in HSE06 and then in the three other methods, and in PBEsol on a mesh, in VASP (162 atoms): 2,613 s on 16 vCPUs (Intel Xeon)."]}